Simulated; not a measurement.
{"formula": "NdO(NO3)", "space_group": "Pcca", "property": "refractive index and optical absorption", "method": {"name": "r²SCAN+rVV10 by independent particles, moved to HSE06's gap, without excitons, local fields, phonons or spin–orbit coupling", "program": "our DFT code", "known_error": "We have no test with 4f electrons held in the core, and in our tests on 54 other crystals with direct gaps over 1.2 eV, it missed the refractive index measured below the gap by 3% on average."}, "notes": ["Local fields would lower the index and the absorption most for light polarised perpendicular to its layers. In our tests on four layered semiconductors, that index less the one within the layers was 0.2 to 0.6 too high, so a large birefringence may be half the real one, and a small one many times too small or of the wrong sign. The 4f electrons of Nd are held in the core, so every transition from or to them is missing, and the real crystal can absorb light below these onsets.", "The nitrate ion also absorbs light near 4.1 eV, by an excitation within the ion, which a band gap leaves out (in water at 303 nm: Holliman et al., 2017, Sci. Rep. 7, 11105).", "Coordinates of k are in the reciprocal axes of the conventional cell.", "The remaining notes are on the crystal's structure and ground state.", "Nd is calculated as trivalent, with its 4f electrons held in the core, so their moment and levels are left out. Its PAW file is pslibrary's, regenerated with an added f projector that was set by agreement with VASP.", "The gap in r²SCAN+rVV10 is usually too narrow, but the 4f levels that are left out, above all Pr's and Tb's, can really lie inside a wide gap, and make the real one narrower still."], "caution": "The crystal's structure or ground state is in some doubt; see the notes after the results.", "values": {"refractive_index_at_long_wavelengths": 1.87, "electronic_permittivity": 3.5, "refractive_index_at_589_nm": 1.91, "refractive_index_at_589_nm_by_polarisation": {"along a": 1.86, "along b": 2.0, "along c": 1.86}, "birefringence_at_long_wavelengths": 0.126, "birefringence_at_589_nm": 0.14, "abbe_number": 35, "onset_of_direct_absorption_at_1_per_μm_eV": 4.51, "onset_above_band_gap_eV": 0.03, "onset_of_direct_absorption_at_10_per_μm_eV": 4.94, "direct_absorption_at_589_nm_per_μm": 0, "efficiency_of_an_ideal_solar_cell_0.5_μm_thick_by_direct_absorption_percent": 0.0}, "structure": {"cell": {"a": 5.684, "b": 9.082, "c": 5.685}, "sites": [["Nd", "4c", 0, 0.132, 0.25], ["N", "4c", 0, 0.6332, 0.25], ["O", "4c", 0, 0.5012, 0.25], ["O", "4d", 0.25, 0, 0.009], ["O", "8f", 0.1338, 0.2921, 0.8866]], "relaxed_in": "r²SCAN+rVV10", "starting_structure": "a guess, made by putting other elements into another crystal's structure, and relaxing or resizing it with learned potentials"}, "ground_state": {"method": "r²SCAN+rVV10", "program": "our DFT code", "energy_above_hull_meV_per_atom": 0, "magnetic_order_without_4f_moments": "none"}, "notes_on_the_results": {"notes": ["Every transition is moved up by 1.18 eV, which makes the least direct gap 4.50 eV, as in HSE06. The band gap in HSE06 is 4.48 eV, and without phonons nothing is absorbed between the two.", "The transition across r²SCAN+rVV10's least direct gap, at a point near k = (0.39, 0, 0), is weak: its Kane energy 2|p|²/m is 0.09 eV, as a mean over polarisations (0.00 along a, 0.26 along b and 0.00 along c). That is summed over the 2 transitions within about 0.03 eV of the lowest. The first transition at that point whose mean Kane energy is 1 eV or more lies 1.86 eV higher.", "The polarisations' onsets lie close together: their spread, from where one reaches 1 per μm to where all do, is 0.03 eV.", "Up to 12 eV, the mean ε₂, smoothed by 0.1 eV, has 5 peaks, of which the lowest in energy and the most prominent are 0.95 at 5.0 eV, 4.1 at 6.9 eV, 3.7 at 8.9 eV and 4.6 at 9.9 eV.", "The onsets share the error of HSE06's gap. In our tests on crystals other than halides to which it gave 4 to 6 eV, HSE06 missed 14 measured band gaps by 0.4 eV on average, nearly always too narrow, and 28 edges of absorption by as much, either way.", "The remaining notes are on the crystal's structure and ground state.", "Learned potentials relaxed some other structures of this formula and put them higher, and DFT didn't calculate them, so one may still be lower."]}, "run_times": {"this_property": ["Our DFT code, HSE06 single point with band energies (24 atoms, 18 k-points, bands at 10 k-points): 2.6 min on 16 vCPUs (Intel Xeon).", "Our DFT code, r²SCAN+rVV10 single point with independent-particle optics, 2 runs (24 atoms, 75 k-points): 78 s (1 k-point for the optics, 57 empty bands) and 12 min (86 empty bands, k·p interpolation between the k-points) on 4 vCPUs (Intel Xeon).", "Together these used 95 vCPU-minutes."]}}